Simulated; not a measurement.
{"formula": "Ba3Th2NpN6", "space_group": "C2/m", "property": "relaxed structure and formation energy", "method": {"name": "r²SCAN", "program": "dft", "known_error": "On compounds of Pa to Cm in our tests, with or without rVV10, it missed over 50 measured formation enthalpies by 0.07 to 0.08 eV per atom and 147 volumes by 2.2% on average."}, "notes": ["A learned potential took the relaxation's first steps, and DFT finished it. No distortion of lower symmetry was looked for, except any that an order of spins or orbitals brings, so the crystal may be unstable against one.", "The values with spin–orbit coupling rest on a further run, with no atom moved and the spins started along c. All the others leave it out. With Pa to Cm we haven't tested the coupling's effect on the formation energy against measurement, and it can differ much between functionals and between programs.", "The hull is built from a list of measured and predicted phases of these elements, in the same method. Most of those were relaxed by a learned potential and then loosely by DFT, which in a few left the potential's cell as it was.", "In our tests the cohesive energies of Th to Cm missed by up to 1 eV per atom.", "The states at the Fermi level are averaged over about 0.1 eV.", "A label such as Ba1 counts that element's sites, in the structure's order.", "The formation energy is relative to bcc Ba, fcc Th, α-Np and N₂ molecules.", "Our list of phases has no other structure of this formula, so none was compared.", "A partly filled 5f shell has several states in r²SCAN, and a calculation can end in one that is up to 0.1 eV per atom above the lowest, with another gap and another ranking of the magnetic orders. In our tests, r²SCAN's volumes for metals with moments on uranium, plutonium or americium ran from 6% too small to 15% too large.", "The moments on neptunium are the spins alone, without the orbital moment, which opposes the spin and is usually as large or larger. The real moments on neptunium, and their order, may be quite different, and in many such metals they vanish.", "Thorium and neptunium have no stable isotopes, so this crystal is radioactive.", "DFT can miss strong correlation in the 5f bands of neptunium, so the real states at the Fermi level may be quite different.", "r²SCAN can give a metal moments that are too large, or that the real one lacks, and can choose the wrong order."], "caution": "Some of these results are doubtful; see the notes after them.", "values": {"formation_energy_eV_per_atom": -1.343, "energy_above_hull_meV_per_atom": 26, "cohesive_energy_eV_per_atom": 5.6, "band_gap_eV": 0.0, "states_at_fermi_level_per_eV_per_atom": 0.23, "unenhanced_sommerfeld_coefficient_mJ_per_K2_per_mol_of_atoms": 0.55, "density_g_per_cm3": 8.73, "volume_Å3_per_atom": 18.98, "magnetic_order": "antiferromagnetic", "kind_of_order_is_decided_in_this_method": false, "net_moment_μB_per_formula_unit": 0.0, "formation_energy_with_spin_orbit_eV_per_atom": -1.36, "band_gap_with_spin_orbit_eV": 0.0, "states_at_fermi_level_with_spin_orbit_per_eV_per_atom": 0.22, "dimensions_of_bonding": 3, "is_polar": false, "nearest_neighbours_Å": {"Np–N": 2.26, "Th–N": 2.46, "Ba–N": 2.87}, "neighbours": {"Ba1": "6 N (4 at 2.90 and 2 at 2.93 Å) [BaN₆ octahedron, angles 71 to 109°]", "Ba2": "6 N (2 at 2.87, 2 at 2.92 and 2 at 3.11 Å) [BaN₆ octahedron, angles 75 to 104°]", "Th": "6 N (2 at 2.46, 2 at 2.51 and 2 at 2.52 Å), 3 Th (1 at 3.63 and 2 at 3.73 Å) and 3 Np at 3.70 Å [ThN₆ octahedron, angles 73 to 101°]", "Np": "6 N (4 at 2.26 and 2 at 2.46 Å) and 6 Th at 3.70 Å [NpN₆ octahedron, angles 83 to 97°]", "N1": "1 Np at 2.46 Å, 2 Th at 2.46 Å and 3 Ba (2 at 2.87 and 1 at 2.93 Å)", "N2": "1 Np at 2.26 Å, 2 Th at 2.51 and 2.52 Å and 3 Ba (1 at 2.90, 1 at 2.92 and 1 at 3.11 Å)"}, "shortest_distances_of_other_pairs_Å": {"Ba–Ba": 3.64, "Ba–Th": 3.84, "Ba–Np": 3.84}, "lowest_mixture_of_other_formulas": [{"formula": "BaThN2", "space_group": "P6_3/mmc", "share_of_atoms": 0.667, "formation_energy_eV_per_atom": -1.425, "structure_is_from": "the Materials Project"}, {"formula": "BaNpN2", "space_group": "P6_3/mmc", "share_of_atoms": 0.333, "formation_energy_eV_per_atom": -1.257, "structure_is_by_analogy": true}], "energy_above_that_mixture_meV_per_atom": 26}, "structure": {"cell": {"a": 6.44, "b": 11.032, "c": 6.763, "beta": 108.52}, "sites": [["Ba", "2a", 0, 0, 0], ["Ba", "4g", 0, 0.3348, 0], ["Th", "4h", 0, 0.1645, 0.5], ["Np", "2d", 0, 0.5, 0.5], ["N", "4i", 0.2363, 0, 0.6947], ["N", "8j", 0.2125, 0.348, 0.6779]], "relaxed_in": "r²SCAN", "before_relaxation": {"source": "a calculated one from the Alexandria database", "space_group": "C2/m", "cell": {"a": 6.403, "b": 11.072, "c": 6.793, "beta": 108.28}, "sites": [["Ba", "2a", 0, 0, 0], ["Ba", "4g", 0, 0.3325, 0], ["Th", "4h", 0, 0.1664, 0.5], ["Np", "2d", 0, 0.5, 0.5], ["N", "4i", 0.2533, 0, 0.6784], ["N", "8j", 0.2103, 0.3483, 0.674]]}}, "notes_on_the_results": {"notes": ["Through its 6 N, each Ba shares edges with 6 Ba, 4 Th and 2 Np, and corners with 4 Th and 2 Np. Through its 6 N, Th shares edges with 6 Ba, 3 Th and 3 Np, and corners with 6 Ba. Through its 6 N, Np shares edges with 6 Ba and 6 Th, and corners with 6 Ba.", "The magnetic order is undecided, since the lowest states are too close to rank with confidence."]}, "run_times": {"relaxation_and_ground_state": ["The learned potential PET-OMat, first guess at the structure, which DFT may not use (12 atoms): 8 s on 4 vCPUs (AMD EPYC).", "r²SCAN single point, 2 runs (12 atoms): 56 s (45 k-points, spin-polarised) and 63 s (160 k-points, light settings) on 4 vCPUs (Intel Xeon).", "r²SCAN single point, 35 runs (spin-polarised): from 26 s (12 atoms, 180 k-points, light settings) to 8.8 min (24 atoms, 90 k-points, light settings) on 16 vCPUs (Intel Xeon), summing to 94 min.", "r²SCAN relaxation, 4 runs (spin-polarised): from 3.7 min (12 atoms, 180 k-points, 7 steps) to 13 min (24 atoms, 256 k-points, 4 steps) on 16 vCPUs (Intel Xeon), summing to 35 min.", "r²SCAN single point with band energies (24 atoms, 256 k-points, bands at 304 k-points, spin-polarised): 10 min on 16 vCPUs (Intel Xeon).", "r²SCAN single point with density of states (24 atoms, 60 k-points, 480-point k-mesh for the density of states, spin-polarised): 3.3 min on 16 vCPUs (Intel Xeon).", "r²SCAN+SOC single point with density of states (24 atoms, 60 k-points, 480-point k-mesh for the density of states): 39 min on 16 vCPUs (Intel Xeon).", "Together these used 49 vCPU-hours."]}}